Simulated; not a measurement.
{"what": "the F 1s, Hf 4f and O 1s XPS lines at a defect", "defect": "a vacancy of O", "passivant": "F", "place": "5.4 Å into the amorphous HfO₂ from interface 1, amorphous In₂O₃ under amorphous HfO₂", "stack": "amorphous HfO₂ on amorphous In₂O₃", "series": ["XPS lines: F at the O vacancy of amorphous HfO₂ in a stack of amorphous HfO₂ on amorphous In₂O₃, by its depth at interface 1, amorphous In₂O₃ under amorphous HfO₂"], "model": "The clean cell has 250 atoms and is 11.0 × 11.0 Å in the plane. It repeats 14 Å of amorphous In₂O₃ and 12 Å of amorphous HfO₂, with no vacuum. The periodic stack has 14 Å of amorphous In₂O₃ and 12 Å of amorphous HfO₂, with two abrupt interfaces and no hydrogen. Both glasses were melted and quenched together, with walls to keep their cations from mixing, on the learned potential NEP89, and then annealed on the learned potential PET-MAD, while a restraint kept the layers from polarising along the normal. This one was chosen from 8 that r²SCAN relaxed, by their energies, gaps, built-in fields and odd coordinations. r²SCAN aged it by keeping whichever of 420 local disturbances lowered it without ordering the glass further, and relaxed its atoms and its period at a fixed area. It is one model of many possible local structures.", "method": "XPS binding energies by ΔSCF in VASP 6.6.1, with plane waves to 420 eV and PAW potentials, in the screened hybrid HSE06, the meta-GGA r²SCAN and the GGA PBEsol, each self-consistent. A binding energy is the total energy with one core electron taken from one atom, less the ground state's, with the atoms held. The valence electrons relax about the hole. The hole is spherical and has no spin, and the other core electrons are frozen, so there are no multiplets, spin–orbit splittings, satellites or widths. The structures were relaxed beforehand in our DFT code's HSE06. The runs have the one k-point (¼, ¼, ¼). The electron leaves the cell, and the hole's periodic images are removed by this study's own solution of Komsa and Pasquarello's model, with the layers' calculated optical permittivities. That leaves a lone hole at its nearest interface, with the thick layer on each side going on for ever, and with any layer of under 8.5 Å between them as it is. No layer has free carriers. The defect has the lowest form that a search found near its site, from starts that were built by rule or proposed by learned potentials. It's named as it was built, and its bonds show what it became. Only a few of the added and near atoms have a hole. Most near ones were picked for a bond to an added atom or for the largest change of their potential in our DFT code, so they aren't typical. Each charge has the spin that a search for lower electronic states found in our DFT code, and keeps it with the hole. Of the charges that stayed at the defect, those given are up to three that HSE06 has lowest as the Fermi level crosses the upper half of the gap of amorphous In₂O₃, with the one at its top, and the neutral one of a bare O vacancy. None under −4 was tried, and those over +4 only for some impurities and added protons. The defect's own images are removed by that model too, with static permittivities, and its cell is lined up with the clean stack at the far atoms. The PAW files are F, Hf_sv_GW, In_d and O. VASP's warning from BRMIX comes once, as a charged cell's run starts from neutral atoms' densities, and is harmless there. Where mixing didn't settle, a run went on by direct minimisation, and any error from FEXCP is that first try's.", "known_errors": "Against measurements, this study's HSE06 values (r²SCAN's at metals) were off on average by 0.32 eV (28.4%) in 55 shifts of atoms at interfaces or defects (with the right sign in 50 of the 51 of 0.3 eV or more), 0.33 eV (12.1%) in 16 shifts between layers (with the right sign in 16 of the 16 of 0.3 eV or more) and 0.42 eV (42% of a typical shift of 1 eV) in 38 lines counted from another element's or from a metal's Fermi level. Our marks are 25% with nine right signs in ten for each of the first two groups, and 0.5 eV for the third. By those, the first misses. Without GeO₂'s values, whose miss led us to change Ge's PAW file, the first group was 0.29 eV (26.6%) off, and the first misses. 49 more measured values have no calculated one. A measured peak's assignment to a bonding is itself often inferred, and some were measured on another shell, as Ga's and Ge's 3d. Of the shifts in the first two groups, O's 12 were 0.50 eV (32.1%) off. As a test of the frozen core, HSE06's shifts between gas molecules were set against all-electron ΔSCF in PySCF: F 1s was, on average over 9 shifts, 0.05 eV (3%) off, mostly too large; Hf 4f was, on average over 3 shifts, 0.29 eV (21%) too large; O 1s was, on average over 15 shifts, 0.02 eV (1%) off. In r²SCAN, a cell of twice the area moved six shifts in three clean stacks by up to 0.04 eV (4% of a shift of 1 eV), and a 4 × 4 mesh of k-points by up to 0.01. A shift between two layers includes this model's interface dipole. Its error can only be judged from the band offsets, which have the functional's own error too. Over this study's defects the size checks average 0.02, 0.03 and 0.07 eV at charges 0, ±1 and ±2 (about 9, 3 and 6% of the initial-state changes), though far-reaching forms have none. At ±3 and ±4, where few have one, the correction for the defect's images averages 0.4 eV (25%). No higher charge has one, so those are the least sure. ", "conventions": "A shift is positive where the binding energy is higher, and counts from a layer's mean line in the clean stack: Hf 4f from that of the amorphous HfO₂ and O 1s from that of the amorphous In₂O₃. A mean line is that of the layer's regular inner atoms, with their mean initial state and the mean screening of up to three of them. A shift's initial-state part is that of the core's Kohn–Sham level in the ground state, and its final-state part is the rest, which comes from how the hole is screened. Each binding energy is calculated as a difference from the same line in a gas, and put on an absolute scale by the measured F 1s at 694.23 eV in HF (as given in Huang, J. Chem. Theory Comput., 20, 7990, 2024) and O 1s at 539.9 eV in H₂O (as given in Huang, J. Chem. Theory Comput., 20, 7990, 2024). A shift uses no measured value. The valence edge of amorphous In₂O₃ is its bulk's, at the layer's middle in the clean stack, in each functional's own bands, and a crystal's includes spin–orbit coupling. Its distance from this cell's last filled level is our DFT code's, with r²SCAN's for PBEsol. A measurement from the Fermi level is higher by that level's height over the edge. An IAO charge is an atom's charge in our DFT code's intrinsic atomic orbitals, in HSE06, without the hole. Atoms keep their numbers in the clean stack. A depth counts from the plane that divides two layers, which an interface's own atoms can lie on either side of. Interface 1 is amorphous In₂O₃ under amorphous HfO₂. Interface 2 is amorphous In₂O₃ over amorphous HfO₂. Added atoms follow the last. A change is an atom's binding energy with the defect, less its own in the clean stack. Places in Å count from the defect's centre, with z across the layers.", "mean_lines_of_the_clean_stack": [{"line": "O 1s", "layer": "amorphous In₂O₃", "inner_atoms": 43, "of_which_a_hole_counts_in_the_mean": 3, "shift_eV": "the zero", "O 1s binding energy from the valence edge of amorphous In₂O₃, eV": {"HSE06": 527.44, "r²SCAN": 528.15, "PBEsol": 528.51}, "standard_deviation_of_their_initial_state_shifts_in_PBEsol_eV": 0.33, "slope_of_the_layer's_initial_state_shifts_along_z_in_PBEsol_eV_per_nm": -0.18, "part of the line that is screening by the other layers, in the continuum model, eV": 0.0}, {"line": "Hf 4f", "layer": "amorphous HfO₂", "inner_atoms": 21, "of_which_a_hole_counts_in_the_mean": 3, "shift_eV": "the zero", "Hf 4f binding energy from the valence edge of amorphous In₂O₃, less that of gaseous HfF₄ from the vacuum, eV": {"HSE06": -11.4, "r²SCAN": -10.61, "PBEsol": -10.35}, "standard_deviation_of_their_initial_state_shifts_in_PBEsol_eV": 0.19, "slope_of_the_layer's_initial_state_shifts_along_z_in_PBEsol_eV_per_nm": 0.0, "part of the line that is screening by the other layers, in the continuum model, eV": 0.0}, {"line": "O 1s", "layer": "amorphous HfO₂", "inner_atoms": 40, "of_which_a_hole_counts_in_the_mean": 3, "shift_eV": {"HSE06": 0.18, "r²SCAN": 0.19, "PBEsol": 0.23}, "O 1s binding energy from the valence edge of amorphous In₂O₃, eV": {"HSE06": 527.63, "r²SCAN": 528.35, "PBEsol": 528.74}, "standard_deviation_of_their_initial_state_shifts_in_PBEsol_eV": 0.23, "slope_of_the_layer's_initial_state_shifts_along_z_in_PBEsol_eV_per_nm": 0.0, "part of the line that is screening by the other layers, in the continuum model, eV": 0.0}], "the_same_atoms_in_the_clean_stack": [{"atom": "Hf164", "place": "5.7 Å into the amorphous HfO₂ from interface 2", "bonds_angstrom": {"O219": 1.897, "O236": 2.014, "O172": 2.039, "O95": 2.083, "O59": 2.143}, "iao_charge": 1.55, "Hf 4f shift, eV": {"HSE06": -0.25, "r²SCAN": -0.26, "PBEsol": -0.23}, "parts_of_PBEsol's_shift_eV": {"initial_state": -0.28, "final_state": 0.05}}, {"atom": "Hf155", "place": "5.2 Å into the amorphous HfO₂ from interface 1", "bonds_angstrom": {"O219": 1.994, "O93": 2.14, "O210": 2.157, "O124": 2.161, "O208": 2.186, "O235": 2.205, "O249": 2.238}, "iao_charge": 1.55, "Hf 4f shift, eV": {"HSE06": 0.13, "r²SCAN": 0.15, "PBEsol": 0.15}, "parts_of_PBEsol's_shift_eV": {"initial_state": 0.17, "final_state": -0.02}}, {"atom": "O124", "place": "5.6 Å into the amorphous HfO₂ from interface 2", "bonds_angstrom": {"Hf165": 2.027, "Hf155": 2.161, "Hf143": 2.178, "Hf169": 2.702}, "iao_charge": -0.77, "O 1s shift, eV": {"HSE06": -0.03, "r²SCAN": -0.01, "PBEsol": 0.06}, "parts_of_PBEsol's_shift_eV": {"initial_state": -0.35, "final_state": 0.41}}], "with_the_defect": [{"charge": "+1", "net_spin_moment_mu_B": 0, "Fermi levels at which our DFT code's HSE06 has it lowest of the charges that stayed at the defect, in eV over the valence edge of amorphous In₂O₃ where that layer comes nearest, in a gap of 2.04 eV": [0.0, 2.04], "place": "5.5 Å into the amorphous HfO₂ from interface 1", "new_bonds_angstrom": {"O119–Hf164": 2.19, "Hf155–F251": 2.11, "Hf164–F251": 2.11}, "atoms_with_a_hole": [{"atom": "F251", "which": "added", "place": "5.5 Å into the amorphous HfO₂ from interface 1", "bonds_angstrom": {"Hf155": 2.112, "Hf164": 2.113}, "bond_angles_degrees": [139], "iao_charge": -0.48, "F 1s binding energy from the valence edge of amorphous In₂O₃, eV": {"HSE06": 683.3, "r²SCAN": 684.08, "PBEsol": 684.22}}, {"atom": "Hf164", "which": "bonded to the added F", "place": "5.7 Å into the amorphous HfO₂ from interface 2", "bonds_angstrom": {"O236": 2.007, "O172": 2.033, "O95": 2.065, "F251": 2.113, "O59": 2.152, "O119": 2.192}, "iao_charge": 1.63, "Hf 4f shift, eV": {"HSE06": 0.53, "r²SCAN": 0.49, "PBEsol": 0.44}, "parts_of_PBEsol's_shift_eV": {"initial_state": 0.42, "final_state": 0.02}, "change_eV": {"HSE06": 0.79, "r²SCAN": 0.74, "PBEsol": 0.67}, "parts_of_PBEsol's_change_eV": {"initial_state": 0.7, "final_state": -0.03}}, {"atom": "Hf155", "which": "bonded to the added F", "place": "5.2 Å into the amorphous HfO₂ from interface 1", "bonds_angstrom": {"O208": 2.106, "F251": 2.112, "O93": 2.128, "O210": 2.133, "O124": 2.148, "O235": 2.16, "O249": 2.226}, "iao_charge": 1.62, "Hf 4f shift, eV": {"HSE06": 0.75, "r²SCAN": 0.72, "PBEsol": 0.67}, "parts_of_PBEsol's_shift_eV": {"initial_state": 0.7, "final_state": -0.03}, "change_eV": {"HSE06": 0.62, "r²SCAN": 0.57, "PBEsol": 0.53}, "parts_of_PBEsol's_change_eV": {"initial_state": 0.53, "final_state": 0.0}}, {"atom": "O124", "which": "3.0 Å from the defect's centre", "place": "5.6 Å into the amorphous HfO₂ from interface 2", "bonds_angstrom": {"Hf165": 2.048, "Hf155": 2.148, "Hf143": 2.192, "Hf169": 2.638}, "iao_charge": -0.77, "O 1s shift, eV": {"HSE06": 0.2, "r²SCAN": 0.2, "PBEsol": 0.25}, "parts_of_PBEsol's_shift_eV": {"initial_state": -0.14, "final_state": 0.39}, "change_eV": {"HSE06": 0.23, "r²SCAN": 0.22, "PBEsol": 0.2}, "parts_of_PBEsol's_change_eV": {"initial_state": 0.21, "final_state": -0.01}}], "near_atoms_angstrom": {"F251": [0.0, 0.0, 0.0], "Hf155": [-1.97, -0.68, -0.32], "Hf164": [1.01, 1.62, 0.9], "O95": [-0.15, 2.53, -0.54], "O210": [-0.97, -2.54, -0.03], "O236": [-0.37, 1.61, 2.36], "O214": [0.09, -1.86, 2.28], "O172": [2.29, 0.34, 1.83], "O235": [-1.32, -1.39, -2.26], "O59": [2.67, 1.25, -0.41], "O124": [-2.7, 0.9, 0.94], "O93": [-2.5, 0.96, -1.57], "Hf162": [1.01, -2.97, 0.89], "Hf149": [-0.95, 2.06, -2.38], "O243": [0.16, 0.72, -3.37], "O232": [1.27, -3.07, -1.09], "O249": [-2.86, -1.62, 1.49]}, "PBEsol's initial-state changes of the near atoms' lines, with no hole, eV": {"Hf155 4f": 0.53, "Hf164 4f": 0.7, "O95 1s": 0.09, "O210 1s": 0.19, "O236 1s": 0.18, "O214 1s": 0.07, "O172 1s": 0.11, "O235 1s": 0.16, "O59 1s": 0.01, "O124 1s": 0.21, "O93 1s": 0.11, "Hf162 4f": 0.05, "Hf149 4f": -0.02, "O243 1s": 0.11, "O232 1s": 0.12, "O249 1s": 0.16}}], "agreement_of_the_functionals_on_the_changes": {"margin": 0.1, "all methods": {"on_each_atom's_sign": {"agree": 3, "disagree": 0}, "on_each_pair's_order": {"agree": 3, "disagree": 0}}, "r²SCAN against HSE06": {"on_each_atom's_sign": {"agree": 3, "disagree": 0}, "on_each_pair's_order": {"agree": 3, "disagree": 0}, "mean_difference": -0.0367, "mean_absolute_difference_as_percent_of_the_mean_size": 6.7, "mean_absolute_difference_in_changes_between_atoms_as_percent_of_their_mean_size": 7.1}, "PBEsol against HSE06": {"on_each_atom's_sign": {"agree": 3, "disagree": 0}, "on_each_pair's_order": {"agree": 3, "disagree": 0}, "mean_difference": -0.08, "mean_absolute_difference_as_percent_of_the_mean_size": 14.6, "mean_absolute_difference_in_changes_between_atoms_as_percent_of_their_mean_size": 16.1}}, "median minutes for one hole on 32 CPUs, with each functional starting from the last one's orbitals": {"PBEsol": 7.9, "r²SCAN": 6.2, "HSE06": 48.1}, "run_times": ["single points of the ground state in VASP, in PBEsol, then r²SCAN, then HSE06, 2 runs (250 atoms): 4,541 to 4,957 s each on 32 vCPUs (AMD EPYC, Intel Xeon).", "single points with a core hole in VASP, in PBEsol, then r²SCAN, then HSE06, 15 runs (250 atoms): 2,867 to 6,062 s each on 32 vCPUs (AMD EPYC, Intel Xeon)."]}